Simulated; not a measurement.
{"formula": "BaAgSeF", "space_group": "P4/nmm", "property": "point defect", "of": {"defect": "Ag vacancy"}, "method": {"name": "DD-RSH-CAM supercell at one k-point, with the atoms held where r²SCAN left them after a search in PBEsol, and corrected for its size", "program": "VASP 6.6.1, with our DFT code for the band gap and the permittivities, and pydefect 0.10.1 for the correction"}, "notes": ["Charges from +1 to −1 were calculated, in a supercell of 48 atoms whose images lie 9.7 Å apart. There, at one mean-value k-point, away from Γ, VASP relaxed six defect structures with PBEsol, and then, with r²SCAN, the best at each charge that the defect held. A relaxation stops, often at its first step in the second functional, once it is predicted to gain under 4 meV more in the first or 8 meV in the second, and that gain is counted. One that runs out of steps may have up to 50 meV left. The size correction (after Kumagai and Oba) uses a static permittivity of 12.7 to 14.8 by axis.", "The remaining notes are on the crystal's structure and ground state.", "r²SCAN puts Cu's and Ag's filled d levels too high, so such a compound's gap is typically 0.6 to 1.1 eV too narrow, and can close."], "caution": "Some of these results are doubtful; see the notes after them.", "structure": {"origin_choice": 2, "cell": {"a": 4.354, "c": 9.489}, "sites": [["Ag", "2a", 0.75, 0.25, 0], ["Ba", "2c", 0.25, 0.25, 0.3411], ["Se", "2c", 0.25, 0.25, 0.8185], ["F", "2b", 0.75, 0.25, 0.5]], "relaxed_in": "r²SCAN", "starting_structure": "a calculated one from the Materials Project"}, "values": {"stable_charges": null, "transition_levels": null}, "ground_state": {"method": "r²SCAN", "program": "our DFT code", "energy_above_hull_meV_per_atom": 0, "magnetic_order": "none"}, "notes_on_the_results": {"notes": ["VASP then ran DD-RSH-CAM on two of the defect's structures and on the perfect cell, with the atoms held. Those are the states that were stable in r²SCAN or might become so, and the hybrid hasn't tested any other charge. The valence-band top is the perfect cell's highest level, moved by r²SCAN's step from its k-point to the true top, and the gap of 3.0 eV is DD-RSH-CAM's by our DFT code. DD-RSH-CAM's share of exact exchange falls from 100% at short range to 20% at long range, which is the inverse of the crystal's electronic permittivity, and is half way between at 0.4 Å.", "Its levels in DD-RSH-CAM aren't settled, since at a charge of 0 a carrier has a wide orbital, which in so small a cell gains up to 0.3 eV too much by exchange with itself.", "Counting from the valence-band top, the study from r²SCAN's energies, in HSE06's gap of 2.3 eV, has (0/−1) shallow, about 0.075 eV from the valence-band top by a hydrogen-like model.", "These further numbers aren't settled. By DD-RSH-CAM's own states, at 0 and −1, (0/−1) lies 0.46 eV above the valence-band top. The energy of so spread a hole depends on the cell. At its one k-point, the perfect crystal's highest filled level lies 0.12 eV below the valence-band top, and the hole gains up to 0.34 eV by exchange with itself."], "on_the_method": {"known_error": "This sort of defect wasn't checked systematically, but donors' levels deeper than 0.1 eV were 0.4 eV from measured ones on average, and anion vacancies' 0.2 eV."}}, "run_times": {"this_property": ["Our DFT code, r²SCAN DFPT permittivity and Born charges with their ground state (8 atoms, 72 k-points, further k-points of its own for the field's response): 2.1 min on 4 vCPUs (Intel Xeon).", "Our DFT code, RPA@r²SCAN dielectric matrix at one q-point with its ground state (8 atoms, 4 k-points, 751 empty bands, 150 eV screening cutoff): 17 s on 16 vCPUs (Intel Xeon).", "Our DFT code, DD-RSH-CAM single point (8 atoms, 64 k-points): 40 s on 16 vCPUs (Intel Xeon).", "Our DFT code, r²SCAN single point (8 atoms, 64 k-points): 11 s on 4 vCPUs (AMD EPYC).", "Our DFT code, HSE06 single point (8 atoms, 64 k-points): 13 s on 16 vCPUs (AMD EPYC).", "Our DFT code, r²SCAN single point with band energies (8 atoms, 147 k-points, bands at 4 k-points): 11 s on 4 vCPUs (AMD EPYC).", "Our DFT code, r²SCAN DFPT Γ-point phonons, permittivity and Born charges with their ground state (8 atoms, 72 k-points, further k-points of its own for the field's response): 31 s on 16 vCPUs (AMD EPYC).", "pydefect, finite-size charge corrections, 6 runs: 2 to 4 s each on 4 vCPUs, summing to 18 s.", "Its runs, timed or not, include those on the perfect crystal, and the semilocal search for the defect's structures."]}}